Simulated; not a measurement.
{"what": "Modifying a surface, as before an etch: OH replaced by Br, on hydroxylated rutile SnO₂(110), with 4.7 terminal OH and 4.7 bridging OH per nm²", "coverage": "9 exchanges in the cell, which is 7.0 per nm², or 3/2 for each (1×1) cell of the unreconstructed face", "series": "The coverage changes, through 1, 3, 6, 9 and 12 in the cell.", "method": "Plane-wave PAW DFT in our DFT code, with a smooth cutoff centred on 570 eV, a Γ-centred 2×2 mesh, a dipole correction, and Gaussian smearing of 0.02 eV, extrapolated to zero. Slabs and gases were relaxed in r²SCAN+rVV10. RPBE, rev-vdW-DF2 and HSE06 are single points on the r²SCAN+rVV10 structures and lattice, and of those only rev-vdW-DF2 has dispersion. The cell keeps the untreated lattice, so a modified layer can be strained. Energies have no zero-point, thermal or spin–orbit terms, and none is a barrier. Each slab's energy had a search for lower electronic states, spin-polarised ones included (a lighter one in HSE06). Each gas is the lowest of a few shapes, in each functional's own lowest spin, which needn't be the measured ground state.", "starting_surface": "Sn₄₈H₂₄O₁₀₈, over 128.8 Å². The slab was cut from the bulk crystal, with 4 trilayers, of which the lowest 2 are held. Water was split on it, at places that were sought with the learned potential PET-MAD and ranked in r²SCAN+rVV10. Its back has the same ending, which is held too. Binding on this face changes with the number of layers. On the bare slab, split water is bound about 0.1 eV (6%) more weakly than with five or six.", "search": "Basin hopping with short anneals, on the learned potentials PET-MAD-XS and PET-MAD-S (1.6), which have no spin, tried 13,711 structures, with the added atoms on the surface, in its bonds and beneath it. The lowest structures with other added elements were also tried here, first on a learned potential. The surface's own atoms could move, but none was added or lost beyond the exchange, which fixes only the net composition. A structure didn't count if a molecule had come off (but for a hydride that hydrogen bonds hold), if two like added atoms had bonded, if one lay among the held atoms, or if it stood over 6 Å above the starting top. DFT calculated 17 of them and relaxed 9, with PET-MAD-S choosing the optimiser's steps. The lowest in this cell needn't be the real surface's form, nor one that it can reach.", "known_errors": "This surface's values haven't been checked against measurements. On elemental metals, r²SCAN+rVV10 overbound 14 measured adatoms by a mean 12% of their bonds (0.41 eV), and RPBE erred by 5%. Against nine measured enthalpies of reactions among main-group gases, the bare electronic energies were off by a mean 2% (0.16 eV) in r²SCAN+rVV10, 8% in RPBE, 5% in rev-vdW-DF2 and 2% in HSE06. Against four of tungsten's fluorides, which also lack spin–orbit coupling, r²SCAN+rVV10 overbound by a mean 7% (0.9 eV). Removal energies haven't been checked against measurements, and aren't etch rates. They can jump by several eV between coverages, with how well the hole heals. Of about 1,600 whose remaining atoms another calculation also reached, a fifth were over 10% lower with the rest in its lowest known form. RPBE's removal energies can be far below the others'. In one test each on Si, TiN and HfO₂, relaxing the slabs in RPBE at its own volume raised them by 1, 5 and 19% (up to 0.65 eV), which closed under a fifth of that difference. A second search, twice as hard and from another seed, ended over 0.05 eV a cell above or below the first in 3 of 78 plain overlayers, and in 33 of 76 rebuilt layers. Those 33 differed by a median 3% of the mean reaction energy (0.04 eV), and four by over 10%. On the same structures and one k-point, VASP differed from our DFT code by a mean 0.7% in both 173 reaction energies (0.01 eV) and 100 removal energies (0.03 eV).", "doubts": ["Some of these results are doubtful; see the notes after them."], "lowest_structure_in_r²SCAN+rVV10": "The added atoms lie on the surface, and break none of its back bonds.", "reaction_energies_eV (negative is downhill)": [{"reaction": "OH(surface) + HBr(g) → Br(surface) + H₂O(g)", "mean_from_the_starting_surface": {"r²SCAN+rVV10": -0.14, "RPBE": 0.01, "rev-vdW-DF2": -0.14, "HSE06": -0.11}, "methods_on_its_sign": "too near zero to tell", "mean_from_6_to_9_in_the_cell": {"r²SCAN+rVV10": 0.14, "RPBE": 0.32, "rev-vdW-DF2": 0.11, "HSE06": 0.23}}, {"reaction": "OH(surface) + 1/2 Br₂(g) → Br(surface) + 1/2 O₂(g) + 1/2 H₂(g)", "mean_from_the_starting_surface": {"r²SCAN+rVV10": 1.82, "RPBE": 1.89, "rev-vdW-DF2": 1.84, "HSE06": 1.97}, "methods_on_its_sign": "they agree"}], "taking_off_an_atom": {"about": "The energy to take one atom of the surface into the gas, alone or with ligands from within 5 Å. PET-MAD-S ranked up to 12 unlike atoms that have enough within that reach, mostly with only their own and the nearest others, and DFT relaxed what the easiest of those left behind. That had no further search, so each value is an upper bound on its reaction's energy in this cell. A lone atom was taken from a modified site. Bonds and moves are net changes, since a like atom can drop into the hole. Only these products were tried.", "from_this_surface": [{"leaves_as": "SnBr₄(g)", "its_unpaired_electrons_in_r²SCAN+rVV10": 0, "energy_eV": {"r²SCAN+rVV10": 5.31, "RPBE": 0.44, "rev-vdW-DF2": 4.05, "HSE06": 3.26}, "methods_on_the_sign": "they agree", "bonds_cut": {"Sn–O": 5, "Sn–Br": 4}, "its_ligands": "It had 1 of its 4 ligands, and took 3 from other atoms.", "atoms_tried": 3, "largest_move_of_the_rest_Å": 0.64}]}, "the_modified_layer": {"about": "All in r²SCAN+rVV10, as means over each group. For the surface's own atoms, two numbers are the values before and after the modification. Bonds are judged by distance. A back bond joins two of the starting surface's atoms, other than H and terminal groups, and counts as broken once it's 25% longer or another atom has gone into it. ICOHP (more negative for a stronger covalent bond, and not a bond energy) and the bond order ICOBI come from our DFT code's own, still provisional projection, and compare only between bonds of the same elements. Bader's charges are left out where their basins are in doubt. Löwdin's depend on the projection, and show only trends.", "added_atoms": [{"atoms": "6 Br, bonded to 1 Sn", "height_over_those_Å": 2.5, "Bader_charge_e": -0.51, "Löwdin_charge_e": -0.27, "Br–Sn": {"length_Å": 2.534, "range_Å": [2.51, 2.56], "ICOHP_eV": -4.83, "ICOBI": 0.73}}, {"atoms": "3 Br, bonded to 2 Sn", "height_over_those_Å": 2.1, "Bader_charge_e": -0.48, "Löwdin_charge_e": -0.11, "Br–Sn": {"length_Å": 2.646, "ICOHP_eV": -3.47, "ICOBI": 0.5}}], "lowest_and_highest_added_atom_over_the_starting_top_Å": [-0.4, 0.15], "mean_distance_to_the_nearest_like_added_atom_Å": {"Br": 3.49}, "the_surface's_atoms": [{"atoms": "12 Sn, bonded to 1 Br of the added atoms", "rise_Å": 0.01, "Bader_charge_e": [2.61, 2.49], "change_of_Löwdin_charge_e": -0.14, "back_bonds_an_atom": {"before": 5.5, "kept": 5.0, "lost_in_the_exchange": 0.5}, "kept_back_bonds": {"to": "O", "length_Å": [2.069, 2.06], "ICOHP_eV": [-4.64, -4.61], "ICOBI": [0.487, 0.484]}}], "broken_back_bonds_in_the_cell": 0}, "levels_eV": {"about": "The edges are the highest filled and lowest empty levels on the mesh, from the vacuum over the top face. The whole slab's are often states of its untreated back, so the upper half's take only levels with a third or more of their weight above about the starting slab's middle, and can jump by 1 eV or more as a level crosses that share. They are a thin slab's, which may be surface states, and aren't the bulk's ionisation energy or electron affinity.", "edges": {"r²SCAN+rVV10": {"before": {"whole_slab": [-7.49, -5.21], "upper_half": [-7.49, -5.21]}, "after": "little or no gap, with the Fermi level at -5.93"}, "HSE06": {"before": {"whole_slab": [-8.39, -5.0], "upper_half": [-8.39, -5.0]}, "after": {"whole_slab": [-6.43, -5.7], "upper_half": [-6.43, -5.7]}}}, "rise_of_the_vacuum_level_over_the_held_atoms'_potential": {"r²SCAN+rVV10": 0.74, "RPBE": 0.32, "rev-vdW-DF2": 0.12, "HSE06": 0.74}}, "other_structures": {"others_that_r²SCAN+rVV10_relaxed_to_within_0.01_to_0.2_eV_a_cell": 1, "some_with_other_sites_or_bonds (which needn't be the next lowest)": [{"r²SCAN+rVV10_energy_above_this_one_eV_a_cell": 3.25, "added_atoms": "6 Br bonded to 1 Sn; 2 Br bonded to 2 Sn; 1 Br bonded to 3 Sn, with at least one of those over 0.6 Å above it. Broken bonds of the surface's own: 0."}]}, "structure": {"about": "Relaxed in r²SCAN+rVV10, in Cartesian Å, and without its 126 deepest atoms.", "cell": [[11.709, 0.0, 0.0], [4.018, 10.997, 0.0], [0.0, 0.0, 34.0]], "added": ["Br 3.60 6.01 17.05", "Br 10.07 2.34 17.05", "Br 8.85 9.67 17.05", "Br 5.71 8.58 17.04", "Br 12.18 4.91 17.04", "Br 6.93 1.25 17.04", "Br 13.12 9.15 16.51", "Br 7.87 5.48 16.51", "Br 2.63 1.82 16.51"], "others": ["H 11.26 0.64 16.36", "H 10.03 7.98 16.36", "H 4.79 4.31 16.36", "O 10.48 7.34 15.74", "O 11.70 0.01 15.74", "O 5.23 3.68 15.74", "Sn 7.14 0.95 14.56", "Sn 12.38 4.61 14.56", "Sn 5.92 8.28 14.56", "Sn 8.57 10.07 14.54", "Sn 9.80 2.74 14.54", "Sn 3.33 6.40 14.54", "Sn 14.42 10.10 14.41", "Sn 9.18 6.43 14.41", "Sn 11.78 8.25 14.41", "Sn 3.94 2.77 14.41", "Sn 6.53 4.58 14.41", "Sn 1.29 0.91 14.41", "O 3.84 8.40 14.41", "O 7.74 2.94 14.41", "O 5.06 1.07 14.41", "O 10.30 4.74 14.41", "O 12.98 6.61 14.41", "O 6.52 10.28 14.41", "O 9.20 0.74 14.40", "O 5.40 6.27 14.40", "O 10.65 9.94 14.40", "O 7.98 8.07 14.40", "O 2.74 4.41 14.40", "O 11.87 2.61 14.40", "O 13.10 9.18 13.19", "O 7.85 5.51 13.19", "O 2.61 1.85 13.19", "O 10.49 7.33 13.14", "O 4.02 10.99 13.14", "O 5.24 3.66 13.14"]}, "notes_on_the_results": {"doubts": ["It has little or no gap in r²SCAN+rVV10, and the mesh was chosen for a slab with one."]}, "run_times": ["r²SCAN+rVV10 relaxation of the starting surface in our DFT code, with other functionals' single points (180 atoms): 3,320 s on 16 vCPUs (Intel Xeon).", "r²SCAN+rVV10 relaxations of a gas in our DFT code, with other functionals' single points, 6 runs (2 to 5 atoms): 29 to 800 s each on 8 vCPUs (AMD EPYC).", "r²SCAN+rVV10 relaxations with the treatment undone, in our DFT code (180 atoms): 460 s on 16 vCPUs (Intel Xeon).", "HSE06 single points in our DFT code, from r²SCAN+rVV10's states (180 atoms): 2,795 s on 32 vCPUs (AMD EPYC 9755).", "basin hopping on the learned potentials PET-MAD-XS and PET-MAD-S (1.6), 2 runs (171 atoms): 4,369 to 5,934 s each on 16 vCPUs (AMD EPYC).", "r²SCAN+rVV10 relaxations of a coverage's candidates in our DFT code, with other functionals' single points, 2 runs (171 atoms): 2,420 to 8,067 s each on 16 vCPUs (AMD EPYC).", "relaxations with a learned potential, and not DFT (171 atoms): 1 s on one shared H100.", "r²SCAN+rVV10 relaxations of the surfaces that products leave behind, in our DFT code, with other functionals' single points (166 atoms): 2,140 s on 16 vCPUs (Intel Xeon).", "HSE06 single points in our DFT code, from r²SCAN+rVV10's states (171 atoms): 107 s on one H100."]}